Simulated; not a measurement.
{"formula": "Ca2AgIn8", "space_group": "P4/mmm", "property": "plasma frequency and Fermi velocity", "method": {"name": "r²SCAN", "program": "The DFT code and BoltzTraP2 26.3.1", "known_error": "In our tests on 28 metals, its plasma frequencies missed the measured ones by 13% in the median and were mostly too high, most of all in the magnets Fe and FeSn, at 1.7 and 2.6 times the measured."}, "notes": ["BoltzTraP2 interpolated the bands from 1245 irreducible k-points. The sums over the Fermi surface are at 300 K, without spin–orbit coupling. The plasma frequency is Drude's, unscreened. All electrons are taken to have one mean free path λ, which isn't calculated. Correlations that make electrons heavier are left out."], "structure": {"cell": {"a": 4.778, "c": 12.192}, "sites": [["Ca", "2g", 0, 0, 0.3136], ["Ag", "1a", 0, 0, 0], ["In", "2e", 0, 0.5, 0.5], ["In", "2h", 0.5, 0.5, 0.3073], ["In", "4i", 0, 0.5, 0.1304]], "relaxed_in": "r²SCAN", "starting_structure": "a calculated one from the Alexandria database"}, "values": {"plasma_frequency_eV": 5.95, "rms_fermi_velocity_1e5_m_per_s": 9.06, "resistivity_times_mean_free_path_1e-16_ohm_m2": 13.3, "lowest_plasma_frequency_eV": 5.27, "highest_plasma_frequency_eV": 6.26, "resistivity_times_mean_free_path_along_best_axis_1e-16_ohm_m2": 12.5, "resistivity_times_mean_free_path_along_worst_axis_1e-16_ohm_m2": 15.3}, "ground_state": {"method": "r²SCAN", "program": "dft", "energy_above_hull_meV_per_atom": 24, "magnetic_order": "none"}, "notes_on_the_results": {"notes": ["The plasma frequency is 6.26 eV in the ab plane and 5.27 along c, with a root mean square of 5.95. On their own k-mesh, these sums have 0.42 states per eV and atom at the Fermi level.", "The resistivity times λ is 12.5 × 10⁻¹⁶ Ω m² in the ab plane and 15.3 along c, with a harmonic mean of 13.3."]}, "run_times": {"this_property": ["r²SCAN single point with band energies (11 atoms, 192 k-points, bands at 40 k-points): 26 s on 4 vCPUs (AMD EPYC).", "r²SCAN single point with band energies, 8 runs (11 atoms, 192 k-points): from 12 s (bands at 192 k-points) to 49 s (bands at 1,245 k-points) on 16 vCPUs (AMD EPYC), summing to 2.7 min.", "BoltzTraP2, band interpolation and Boltzmann transport, 5 runs (11 atoms, 7 bands): from 11 s (192 irreducible k-points) to 25 s (1,245 irreducible k-points) on 4 vCPUs, summing to 78 s.", "Together these used 51 vCPU-minutes."]}}